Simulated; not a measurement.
{"formula": "Ca2PuO4", "space_group": "Pbam", "property": "effective masses", "method": {"name": "r²SCAN without spin–orbit coupling or phonons, as the bare bands' conductivity masses, averaged over each edge's carriers at 300 K", "program": "The DFT code and BoltzTraP2 26.3.1"}, "notes": ["A carrier's mass is the harmonic mean over directions.", "The distance to the next band is the least at one k-point, among the states within 0.1 eV of the edge.", "The moments are held in their order, which a real crystal may have lost at 300 K. Another order, even of nearly the same energy, can halve or double a heavy mass.", "Values are capped at 50 mₑ. A heavier mass is only rough, and the interpolation's noise can make it far too light.", "In reality an actinide's 5f bands are much changed by spin–orbit coupling and by correlation, which are left out, so the figures for any edge that is made of them are only a rough guide.", "The remaining notes are on the crystal's structure and ground state.", "A partly filled 5f shell has several states in r²SCAN, and a calculation can end in one that is up to 0.1 eV per atom above the lowest, with another gap and another ranking of the magnetic orders.", "r²SCAN puts the filled 5f levels of plutonium too high and the empty ones too low, so the real gap may be much wider than r²SCAN's, as it was by 1.5 to 2 eV in our tests of three dioxides.", "r²SCAN can choose the wrong magnetic order, or give one to a crystal that really has none."], "caution": "Some of these results are doubtful; see the notes after them.", "structure": {"cell": {"a": 5.804, "b": 9.886, "c": 3.488}, "sites": [["Ca", "4g", 0.0617, 0.3213, 0], ["Pu", "2b", 0, 0, 0.5], ["O", "4g", 0.2397, 0.0417, 0], ["O", "4h", 0.1513, 0.7983, 0.5]], "relaxed_in": "r²SCAN", "starting_structure": "a calculated one from the Alexandria database"}, "values": {"electron_mass_mₑ": 15, "electron_masses_by_direction_mₑ": {"along c": 8.5, "along b": 18, "along a": 43}, "electron_density_of_states_mass_mₑ": 20, "effective_density_of_conduction_states_at_300_K_per_cm3": 2.2e+21, "distance_to_the_next_conduction_band_of_its_spin_eV": 0.0, "hole_mass_mₑ": 16, "hole_masses_by_direction_mₑ": {"along b": 6.7, "along a": 40, "along c": "over 50"}, "hole_density_of_states_mass_mₑ": 14, "effective_density_of_valence_states_at_300_K_per_cm3": 1.4e+21, "distance_to_the_next_valence_band_of_its_spin_eV": 0.0}, "ground_state": {"method": "r²SCAN", "program": "dft", "energy_above_hull_meV_per_atom": 36, "magnetic_order": "antiferromagnetic"}, "notes_on_the_results": {"notes": ["Holes: 6.73 mₑ along b, 39.6 along a and 58 along c, with a harmonic mean of 15.7. Their density-of-states mass, with all bands and valleys, is 14.3 mₑ. At the edge's own wavevector, the next band of its spin lies 0.15 eV lower. Among the states within 0.1 eV of the edge, that vertical distance falls to zero.", "The gap of these bands, 1.42 eV, is well under HSE06's, 3.52, so their edges may be other states than the real ones, or have other shapes.", "The magnetic cell is twice as large as the crystal's primitive cell. That folds the bands, so the next band can be the same one, brought from another wavevector.", "The remaining notes are on the crystal's structure and ground state.", "The ground state's moments on plutonium are the spins alone, without the orbital moments that spin–orbit coupling brings. The real moments on plutonium, and their order, may be quite different, or they may vanish."], "on_the_method": {"known_error": "We have no test on magnets or on bands as narrow as its electrons' and holes', whose masses depend strongly on the functional, and whose real carriers often hop as small polarons."}}, "run_times": {"this_property": ["r²SCAN single point with band energies, 6 runs (28 atoms, 96 k-points, spin-polarised): from 61 s (bands at 2 k-points) to 7.8 min (bands at 320 k-points) on 16 vCPUs (Intel Xeon), summing to 26 min.", "BoltzTraP2, band interpolation and Boltzmann transport (28 atoms, 26 bands, 256 irreducible k-points): 10 s on 4 vCPUs (AMD EPYC).", "Together these used 7.0 vCPU-hours."]}}